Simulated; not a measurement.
{"formula": "Y6Cu2Zn", "space_group": "Immm", "property": "orbital make-up of the electronic states", "method": {"name": "r²SCAN, with Löwdin's projections of the states", "program": "our DFT code", "known_error": "In our tests on 61 crystals, our DFT code and VASP agreed within 0.05 eV on a centre and 1 point on a share nine times in ten, but another choice of orbitals often changes a share by 10 to 60% of itself, and typically moves a centre by 0.1 eV, or by 0.3 for an early metal's d and 0.7 for a metal's p."}, "notes": ["Our DFT code projects the states on free atoms' orbitals, made orthogonal by Löwdin's method, and our own script averages over energy, so counts and shares are approximate.", "A shell's centre is the mean energy of the middle 80% of its filled states, over all its element's atoms, and its marks are the means around their 10% and 90% points. Its count includes its share of the bonds, so a formally empty shell has one too.", "In our tests against measurement (in arXiv:1505.05245 and arXiv:2007.11150), r²SCAN put the d states of Zn and Cd 1.6 to 3.2 eV too high.", "Energies are from the Fermi level, and states are counted down to −12 eV, or −17 for Y 4d and Zn 3d. A shell may have gaps between its marks, so its centre is a mean and needn't be a level. Weight in a distant band can pull a mark far out, and the centre too.", "Densities of states are of both spins, and are converged to about 5%, except beside narrow peaks and in dips. Those at the Fermi level are averaged over about 0.1 eV, so beside a steep edge they take in its tail.", "The rest of the states lies in shells that aren't named, such as most elements' outer s, or in no orbital, as between the atoms. Most metals' empty p shells aren't projected on, so their neighbours' counts and shares take in part of that weight.", "The d shell of Y is wide enough to take in part of the neighbours' states, so its weight in the filled states and at the Fermi level can be too high."], "caution": "The crystal's structure or ground state is in some doubt; see the notes after the results.", "structure": {"cell": {"a": 9.484, "b": 9.754, "c": 10.004}, "sites": [["Y", "8l", 0, 0.311, 0.2419], ["Y", "8m", 0.1969, 0, 0.1743], ["Y", "8n", 0.2765, 0.3214, 0], ["Cu", "4g", 0, 0.1502, 0], ["Cu", "4i", 0, 0, 0.3812], ["Zn", "2b", 0, 0.5, 0.5], ["Zn", "2d", 0.5, 0, 0.5]], "relaxed_in": "r²SCAN", "starting_structure": "a calculated one from the Alexandria database"}, "values": {"filled_shells": {"Y 4d": {"electrons_per_atom": 2.2, "centre_eV": -1.29, "lower_mark_eV": -3.7, "upper_mark_eV": -0.2}, "Cu 3d": {"electrons_per_atom": 9.7, "centre_eV": -3.44, "lower_mark_eV": -3.9, "upper_mark_eV": -3.0}, "Zn 3d": {"electrons_per_atom": 9.9, "centre_eV": -6.94, "lower_mark_eV": -7.2, "upper_mark_eV": -6.7}}, "states_at_the_fermi_level_per_eV_per_atom": 0.82, "mean_states_per_eV_per_atom_in_ranges_from_the_fermi_level": {"−1.5 to 0 eV": 0.82, "−0.3 to 0 eV": 0.97, "0 to 0.3 eV": 0.82, "0 to 1.5 eV": 1.12}, "shares_at_the_fermi_level_percent": {"Y 4d": 74, "Cu 3d": 3, "the rest": 23}, "states_at_the_fermi_level_per_eV_per_atom_of_its_element": {"Y 4d": 0.91, "Cu 3d": 0.097, "Zn 3d": 0.015}}, "ground_state": {"method": "r²SCAN", "program": "our DFT code", "energy_above_hull_meV_per_atom": 26, "magnetic_order": "ferromagnetic", "kind_of_order_is_decided_in_this_method": false}, "notes_on_the_results": {"notes": ["Within 1.5 eV of the Fermi level the density of states, per eV and atom and averaged over about 0.1 eV, is highest (1.58) at +0.85 eV. Within 1.5 eV of the Fermi level it is lowest (0.42) at the lower end of that range.", "The remaining notes are on the crystal's structure and ground state.", "DFT often gives a metal weak moments that the real one lacks, so this one's may not be real."]}, "run_times": {"this_property": ["Our DFT code, r²SCAN single point with density of states (18 atoms, 6×6×6 k-mesh, 10×10×10 k-mesh for the density of states, spin-polarised): 3.6 min on 16 vCPUs (AMD EPYC)."]}}